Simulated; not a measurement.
{"material": "amorphous SiO₂/largely crystalline HfO₂ with an oxide layer of 75% Sr and 25% Pr", "family": "dipole layers between amorphous silica and largely crystalline hafnia", "design": {"dopant": "Sr", "codopant": "Pr", "share": 25}, "added_cations_1e14_per_cm2": {"Pr": 1.81, "Sr": 5.44}, "method": "Learned potentials made this structure. NEP89 quenched the two films, and PET-MAD relaxed them, and then, with every mass set to 25 u, melted the middle of the stack at 5000 K, held it at 3200 K for 4.5 ps, cooled it to 1400 K in 9 ps and then to 100 K, and relaxed it. r²SCAN in our DFT code at 500 eV (PAW, Γ point, dipole correction) then relaxed it for up to 12 steps, towards 0.12 eV/Å. Atoms tagged 0 stayed where the potentials put them, and those tagged 2 moved as one body. The undoped stacks' and crystalline oxides' values were calculated beforehand in our DFT code, with the same PAW files. A threshold shift is the vacuum step of a blank, which is the same stack with a layer of HfO₂, less this stack's. The learned potential is poor for open 4f shells, so it melted La in place of Pr, and only the DFT relaxation tells the two apart. There Pr is trivalent, with its 4f electrons held in the core, so their levels are left out of the gap.", "check_against_measurements": "This method missed its check: for six elements, differences between mean shifts were 0.32 V off, where 0.25 was allowed and predicting no change gives 0.44. That supports a large change's direction, and not its size. The other quantities are unchecked. No measured shift was compared for Pr. Measured with Sr alone, in other stacks: the most negative of five caps of unknown dose (Kirsch et al., Applied Physics Letters, 2008), whose shifts were 0.25 to 0.6 V in size (Sivasubramani et al., VLSI Symposium 2007).", "limits": "There is no silicon channel, gate metal or fixed charge, and the layer was put at the interface by hand. The potentials have no explicit long-range electrostatics. PET-MAD's energies favour large dipoles more than r²SCAN's do, so it probably exaggerates differences between layers. The slab's free faces can set its gap. The melt's height is fixed by an assumed volume for each oxide, which the added thickness mostly repeats.", "note": "This is one small glass. Its step scatters from glass to glass by 0.6 to 1.2 V, depending on the layer, so only the mean of many is a prediction. A state's shares are as our DFT code divides it among the atoms, and another division would give other shares.", "caution": "Some of these results are doubtful; see the notes after them.", "zero_of_the_shifts": "The blank only adds HfO₂ to HfO₂, which should shift nothing, yet its vacuum step lies 0.26 ± 0.05 V from that of the stack with no layer, for an unknown cause. So the zero of these shifts is unsure by about that much, and those from the blank were mostly more negative than the measured ones.", "threshold_shift_of_all_cells_V": {"mean": -0.888, "standard_error": 0.077, "cells": 127, "mean_from_the_stack_with_no_layer": -0.621}, "r2SCAN": {"vacuum_step_hafnia_less_silica_eV": 0.472, "slab_gap_eV": 3.509, "highest_filled_state_shares": {"O": 0.94, "Si": 0.0, "Hf": 0.03, "Pr": 0.0, "Sr": 0.02}, "lowest_empty_state_shares": {"O": 0.68, "Si": 0.26, "Hf": 0.01, "Pr": 0.0, "Sr": 0.04}, "threshold_shift_V": -1.823, "largest_force_left_eV_per_angstrom": 0.276, "dopants": {"Pr": {"effective_coordination_number": 5.76, "oxygen_bond_angstrom": 2.425, "share_of_its_oxygens_on_Si": 0.18, "share_of_its_oxygens_on_Hf": 0.91}, "Sr": {"effective_coordination_number": 5.25, "oxygen_bond_angstrom": 2.553, "share_of_its_oxygens_on_Si": 0.41, "share_of_its_oxygens_on_Hf": 0.69}}, "Si_O_Si_bridges": 43, "oxygens_on_one_Si": 10, "O_O_bonds": 0}, "structure_from_the_learned_potentials": {"cell_angstrom": [10.5, 10.5, 29.0], "elements": "O O O O Si O O Si O Si O Si O O O O O Si Si O O Si Si Si O Si O O O Si O O O Si Si O O O Si O Si O O Si O Si O O Si O O O O O Si O O O O O O Si O Si Si O O O Si O O Si O O Hf O O O O O Hf O Hf Hf O O O Hf Hf O Hf Hf O O Hf Hf O O O O O O O O O Hf O O Hf Hf O O O O O O O Hf O O O Hf Hf Hf O Hf Hf O O O Hf O O O Hf O O O Hf O Hf O Hf O O O O Pr O Sr Sr O O O O Sr Pr Sr O Sr Sr", "tags": "11101010110011101010101001111111010100000111000000000001100111001111000111221212221211212222211111112212122121221211212111211122221221122111212211111111111111111", "positions_angstrom": [[2.81, 5.455, 11.331], [7.948, 8.191, 9.8], [1.817, 3.012, 12.396], [5.884, 2.443, 5.504], [0.776, 2.077, 11.589], [0.564, 1.267, 5.419], [7.22, 2.07, 12.381], [8.22, 1.629, 8.304], [8.88, 5.902, 9.125], [4.483, 5.245, 11.012], [4.979, 0.571, 7.269], [3.121, 4.092, 7.686], [7.074, 8.334, 12.312], [0.869, 9.471, 9.894], [1.854, 8.695, 12.324], [8.508, 2.124, 5.264], [9.588, 9.2, 11.77], [9.2, 8.319, 5.881], [1.634, 8.352, 9.023], [8.0, 7.351, 5.275], [5.591, 1.016, 9.793], [5.835, 0.018, 8.522], [8.363, 8.156, 11.406], [1.862, 1.843, 8.781], [3.276, 1.653, 5.635], [4.534, 7.725, 9.033], [8.341, 1.995, 9.858], [2.838, 5.017, 8.997], [0.315, 4.803, 10.57], [1.711, 5.502, 10.1], [9.748, 2.44, 12.01], [1.167, 6.92, 9.615], [7.012, 6.582, 7.552], [9.264, 5.406, 10.605], [3.934, 6.487, 6.174], [3.197, 8.484, 9.561], [9.583, 1.3, 7.501], [5.411, 6.386, 5.479], [4.66, 1.943, 6.453], [0.157, 7.94, 5.232], [6.974, 6.236, 5.951], [0.89, 0.542, 12.115], [3.21, 1.806, 9.659], [8.268, 2.668, 11.342], [1.915, 0.639, 7.689], [9.534, 1.0, 5.897], [1.792, 3.168, 7.818], [2.84, 7.321, 5.314], [8.152, 7.243, 8.512], [7.395, 0.229, 8.116], [2.162, 9.77, 5.428], [4.149, 7.168, 7.615], [7.429, 4.682, 5.632], [3.195, 5.057, 6.399], [1.643, 8.293, 5.811], [4.79, 3.681, 10.571], [4.971, 6.534, 10.086], [9.048, 9.944, 5.63], [7.467, 2.858, 7.546], [9.043, 6.643, 11.653], [4.892, 5.386, 12.562], [8.399, 3.562, 16.08], [4.41, 3.12, 7.543], [1.981, 0.748, 6.044], [4.529, 2.007, 10.579], [0.756, 2.002, 9.946], [5.575, 8.964, 8.93], [4.374, 1.356, 12.032], [7.337, 3.072, 5.938], [9.196, 7.953, 7.484], [1.437, 8.235, 7.408], [0.717, 9.497, 11.566], [4.959, 0.262, 16.905], [5.569, 5.407, 18.056], [2.23, 0.465, 23.34], [0.478, 6.864, 23.765], [6.381, 0.369, 19.273], [2.233, 9.712, 21.756], [7.07, 10.486, 15.599], [5.731, 9.719, 21.753], [9.229, 0.466, 23.338], [5.73, 7.192, 21.953], [9.349, 7.15, 19.634], [5.73, 0.469, 23.337], [7.607, 8.205, 20.171], [3.378, 8.249, 16.916], [5.73, 1.942, 21.947], [6.803, 1.047, 17.444], [7.481, 8.306, 22.236], [7.481, 4.424, 23.71], [5.73, 5.718, 23.341], [0.482, 3.051, 22.238], [3.981, 4.423, 23.713], [2.499, 0.122, 18.761], [3.109, 4.304, 13.333], [2.314, 8.51, 18.625], [0.092, 5.529, 19.575], [0.457, 8.34, 20.049], [2.21, 5.126, 14.798], [2.533, 1.352, 16.044], [0.48, 4.421, 23.71], [9.231, 7.187, 21.944], [8.994, 7.474, 17.74], [7.483, 6.866, 23.763], [2.43, 3.467, 17.92], [7.481, 3.056, 22.236], [2.23, 7.184, 21.95], [10.172, 9.784, 14.993], [3.979, 8.304, 22.24], [9.218, 4.007, 19.457], [7.481, 9.674, 23.711], [0.479, 9.671, 23.707], [9.365, 3.006, 14.929], [2.23, 1.934, 21.949], [3.885, 3.633, 20.14], [3.966, 8.473, 20.012], [3.978, 6.864, 23.768], [7.177, 6.544, 17.206], [9.231, 1.938, 21.949], [7.959, 5.588, 19.09], [7.913, 5.12, 15.905], [2.037, 4.532, 19.585], [3.98, 3.055, 22.238], [5.649, 8.936, 15.897], [5.314, 2.526, 18.15], [3.454, 1.507, 17.729], [2.23, 5.715, 23.342], [5.73, 4.47, 21.755], [3.98, 1.614, 23.764], [3.982, 9.673, 23.714], [5.722, 3.984, 19.429], [7.479, 1.616, 23.762], [9.228, 9.715, 21.753], [4.606, 9.646, 14.306], [5.854, 9.093, 19.649], [9.231, 4.464, 21.752], [0.48, 1.613, 23.768], [0.466, 3.022, 20.05], [9.255, 9.213, 16.587], [2.51, 6.292, 18.722], [9.23, 5.717, 23.336], [7.486, 3.109, 20.064], [0.481, 8.301, 22.235], [2.232, 4.463, 21.757], [9.268, 3.472, 17.512], [6.146, 8.282, 17.839], [7.66, 8.004, 15.702], [3.672, 5.874, 16.675], [8.737, 0.268, 17.747], [0.004, 0.33, 19.581], [4.263, 9.255, 12.012], [5.492, 6.83, 15.644], [4.286, 3.336, 14.473], [7.08, 2.624, 16.151], [0.674, 9.016, 17.443], [2.035, 9.587, 15.243], [5.465, 1.501, 14.204], [7.051, 6.29, 13.793], [8.208, 4.293, 11.135], [1.015, 3.195, 15.937], [8.933, 0.79, 13.79]]}, "structure_after_r2SCAN": {"cell_angstrom": [10.5, 10.5, 29.0], "elements": "O O O O Si O O Si O Si O Si O O O O O Si Si O O Si Si Si O Si O O O Si O O O Si Si O O O Si O Si O O Si O Si O O Si O O O O O Si O O O O O O Si O Si Si O O O Si O O Si O O Hf O O O O O Hf O Hf Hf O O O Hf Hf O Hf Hf O O Hf Hf O O O O O O O O O Hf O O Hf Hf O O O O O O O Hf O O O Hf Hf Hf O Hf Hf O O O Hf O O O Hf O O O Hf O Hf O Hf O O O O Pr O Sr Sr O O O O Sr Pr Sr O Sr Sr", "tags": "11101010110011101010101001111111010100000111000000000001100111001111000111221212221211212222211111112212122121221211212111211122221221122111212211111111111111111", "positions_angstrom": [[2.802, 5.453, 11.267], [7.943, 8.194, 9.782], [1.735, 2.984, 12.394], [5.884, 2.443, 5.504], [0.729, 2.02, 11.575], [0.564, 1.267, 5.419], [7.114, 2.06, 12.269], [8.22, 1.629, 8.304], [8.863, 5.886, 9.102], [4.478, 5.216, 10.951], [4.979, 0.571, 7.269], [3.121, 4.092, 7.686], [7.071, 8.315, 12.27], [0.856, 9.476, 9.86], [1.836, 8.613, 12.258], [8.508, 2.124, 5.264], [9.582, 9.2, 11.719], [9.2, 8.319, 5.881], [1.628, 8.352, 9.019], [8.0, 7.351, 5.275], [5.563, 0.964, 9.819], [5.835, 0.018, 8.522], [8.368, 8.145, 11.386], [1.862, 1.843, 8.781], [3.276, 1.653, 5.635], [4.536, 7.723, 9.025], [8.341, 2.025, 9.827], [2.83, 5.043, 8.962], [0.31, 4.783, 10.514], [1.691, 5.506, 10.059], [9.697, 2.32, 11.971], [1.139, 6.921, 9.587], [7.012, 6.582, 7.552], [9.269, 5.39, 10.578], [3.934, 6.487, 6.174], [3.194, 8.472, 9.545], [9.583, 1.3, 7.501], [5.411, 6.386, 5.479], [4.66, 1.943, 6.453], [0.157, 7.94, 5.232], [6.974, 6.236, 5.951], [0.95, 0.496, 12.077], [3.213, 1.801, 9.644], [8.233, 2.644, 11.334], [1.915, 0.639, 7.689], [9.534, 1.0, 5.897], [1.792, 3.168, 7.818], [2.84, 7.321, 5.314], [8.152, 7.243, 8.512], [7.395, 0.229, 8.116], [2.162, 9.77, 5.428], [4.149, 7.168, 7.615], [7.429, 4.682, 5.632], [3.195, 5.057, 6.399], [1.643, 8.293, 5.811], [4.784, 3.665, 10.484], [4.982, 6.52, 10.051], [9.048, 9.944, 5.63], [7.467, 2.858, 7.546], [9.067, 6.641, 11.606], [4.877, 5.337, 12.491], [8.308, 3.125, 15.741], [4.41, 3.12, 7.543], [1.981, 0.748, 6.044], [4.519, 1.993, 10.596], [0.746, 1.988, 9.928], [5.573, 8.958, 8.902], [4.292, 1.37, 12.044], [7.337, 3.072, 5.938], [9.196, 7.953, 7.484], [1.437, 8.235, 7.408], [0.716, 9.47, 11.539], [5.071, -0.003, 16.552], [5.509, 5.067, 17.803], [2.169, -0.048, 22.982], [0.416, 6.35, 23.406], [6.161, -0.027, 18.949], [2.172, 9.199, 21.398], [7.308, 9.966, 15.601], [5.67, 9.206, 21.395], [9.168, -0.047, 22.98], [5.669, 6.679, 21.595], [9.286, 6.678, 19.296], [5.669, -0.044, 22.979], [7.521, 7.723, 19.816], [3.29, 7.823, 16.624], [5.669, 1.429, 21.589], [6.916, 0.706, 17.271], [7.42, 7.793, 21.878], [7.42, 3.91, 23.352], [5.669, 5.205, 22.983], [0.421, 2.538, 21.88], [3.92, 3.91, 23.355], [2.572, -0.278, 18.37], [3.021, 4.342, 13.223], [2.262, 8.045, 18.31], [0.024, 5.034, 19.167], [0.417, 7.823, 19.705], [2.021, 5.17, 14.57], [2.874, 1.08, 15.63], [0.419, 3.908, 23.352], [9.17, 6.674, 21.586], [8.928, 7.094, 17.434], [7.422, 6.353, 23.405], [2.385, 3.053, 17.547], [7.42, 2.542, 21.878], [2.169, 6.671, 21.592], [10.107, 9.584, 14.779], [3.918, 7.791, 21.882], [9.145, 3.512, 19.139], [7.42, 9.16, 23.353], [0.418, 9.158, 23.349], [9.425, 2.696, 14.681], [2.169, 1.421, 21.591], [3.836, 3.085, 19.743], [3.912, 7.992, 19.668], [3.917, 6.351, 23.41], [7.119, 6.134, 16.912], [9.17, 1.424, 21.591], [7.9, 5.117, 18.772], [7.8, 4.67, 15.625], [1.961, 4.069, 19.236], [3.919, 2.542, 21.88], [5.738, 8.572, 15.61], [5.398, 2.233, 17.75], [3.552, 1.174, 17.5], [2.169, 5.202, 22.984], [5.669, 3.957, 21.397], [3.918, 1.101, 23.406], [3.92, 9.16, 23.355], [5.692, 3.627, 19.144], [7.418, 1.103, 23.404], [9.167, 9.202, 21.395], [4.616, 9.405, 14.124], [5.777, 8.658, 19.328], [9.17, 3.951, 21.394], [0.419, 1.1, 23.41], [0.413, 2.541, 19.69], [9.166, 8.886, 16.319], [2.444, 5.846, 18.42], [9.169, 5.204, 22.978], [7.402, 2.626, 19.727], [0.42, 7.788, 21.877], [2.171, 3.95, 21.399], [8.958, 2.875, 17.252], [6.114, 7.9, 17.509], [7.685, 7.551, 15.353], [3.648, 5.488, 16.399], [8.761, -0.146, 17.681], [0.083, -0.128, 19.325], [4.331, 9.262, 11.887], [5.492, 6.483, 15.366], [4.065, 3.436, 14.536], [7.037, 2.096, 15.59], [0.629, 8.677, 17.172], [1.976, 9.212, 15.018], [4.99, 1.341, 14.418], [7.095, 5.972, 13.557], [8.232, 4.288, 11.155], [1.127, 2.813, 15.476], [8.642, 0.552, 13.691]]}, "notes_on_the_results": {"known_limit": "Where our DFT code holds a lanthanide's 4f shell in the core, it uses pslibrary's PAW files with an added f projector. That projector was set by agreement with VASP, so a repeat in VASP isn't wholly independent. "}, "run_times": ["melt and quench of 2 cells with the learned potential PET-MAD, 64 runs (161 atoms): 2,069 to 5,123 s each on 4 vCPUs (AMD EPYC, Intel Xeon).", "r²SCAN relaxation in our DFT code, 127 runs (161 atoms): 134 to 1,292 s each on 16 vCPUs (AMD EPYC, Intel Xeon).", "HSE06 single point in our DFT code, 4 runs (161 atoms): 418 to 782 s each on 16 vCPUs (AMD EPYC, Intel Xeon)."]}